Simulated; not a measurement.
{"material": "I4/mmm Pa(110) on R-3c Zr₃O(0001)", "family": "joints between two conductors", "design": {"substrate": "Zr3O", "film": "Pa", "fit": 1}, "method": "One abrupt interface between two stoichiometric slabs in vacuum, at 0 K, with the film strained to the substrate. Indices are on the axes of each space group's standard setting. Each crystal was relaxed beforehand in r²SCAN+rVV10 in VASP. The learned potential PET-MAD ranked its faces and endings, and with D3 chose the arrangement, and but for magnetic metals and some other magnets set the film's thinning and inner displacements and each slab's far face, which DFT holds as they are. r²SCAN+rVV10 in our DFT code (PAW, 480 eV, dipole correction) relaxed up to 6 Å on each side of the interface, and the same atoms of each slab alone, for up to three pairs of endings. The values are those of the pair with the highest work of separation less the cost of its two cuts, which is the potential's less what the bare slabs gain in DFT.", "check_against_measurements": {"summary": "The works were compared with published values for 30 pairs. The 6 pairs of solid elements, whose values rest on estimated surface energies, were 0.27 J/m² off (root mean square), but the 24 of a metal on a carbide, nitride or boride, mostly measured as liquid drops and then raised by 28% (the median by which the solid metals' calculated surface energies exceed their liquids' measured surface tensions), were 1.3 J/m² too high on average, and their differences hardly beat predicting none (1.15 against 1.26 J/m²). The work functions of 41 faces, nearly all of elements, were 0.31 eV off, and 0.11 eV too low on average. Works between other compounds, and the distance, are unchecked. About a fifth of the library was added after this comparison: most of its magnets, ordered alloys and semimetals, every crystal of over 24 atoms, and those with Pr, Nd or a noble gas.", "properties": {"work of separation": {"bar": "missed, with an error in a change of 1.18 J/m², against a bar of 0.45 and 1.44 for predicting no change", "least_change_taken_as_resolved": "1.45 J/m²"}, "contact potential": {"bar": "missed, with an error in a change of 0.41 eV, against a bar of 0.30 and 0.82 for predicting no change", "least_change_taken_as_resolved": "0.45 eV"}}}, "warnings": ["Nothing tests how far the two crystals would react in time, or whether this interface could be grown. Other faces, endings or oxygen contents can give very different values."], "substrate": {"formula": "Zr3O", "space_group": "R-3c", "lattice_lengths_A": [5.644, 5.644, 15.541], "face": "(0001)", "cells_in_the_ending": 1, "outer_planes_before_relaxing": "Zr₃, O at 1.3 Å, Zr₃ at 2.6 Å", "on_the_relaxed_bare_face": "each element's outermost atom lies at a depth of 0.0 Å for Zr and 1.3 Å for O", "bare_work_function_eV": 4.4}, "film": {"formula": "Pa", "space_group": "I4/mmm", "lattice_lengths_A": [3.911, 3.911, 3.18], "face": "(110)", "cells_in_the_ending": 1, "outer_planes_before_relaxing": "Pa, Pa at 2.8 Å", "note": "The lattice lengths are the unstrained crystal's, and the bare levels the strained film's.", "bare_work_function_eV": 3.6}, "fit": "3 cells of Pa(110) on 1 of Zr₃O(0001), with [1-1-3] along [1-210], in 27.6 Å² and 35 atoms; the film is strained by +2.5% and +2.0% in the plane and −2.0% along its normal", "values": {"work_of_separation_J_per_m2": 3.75, "shortest_distance_across_A": 3.16, "contact_potential_eV": -0.8}, "standard_errors": {"work_of_separation_J_per_m2": 0.25, "contact_potential_eV": 0.2, "shortest_distance_across_A": 0.36}, "definitions": {"work_of_separation_J_per_m2": "The energy to part the interface into two relaxed slabs, with the film still strained.", "shortest_distance_across_A": "The shortest distance between an atom of the substrate and one of the film.", "contact_potential_eV": "The film's work function less the substrate's, on the bare faces that join.", "standard_errors": "Rough allowances for tied endings, a field in a slab, charge in r²SCAN's bands or a semimetal's gap on the k-mesh. They aren't statistical, and leave out the method's own error."}, "search": ["the learned potential PET-MAD, with D3's dispersion, relaxed 32 placings of 2 pairs of endings, and has a work of separation of 3.81 J/m² for this one", "Zr₃O ends, before relaxing and in one cell of its face, in Zr₃, O at 1.3 Å, Zr₃ at 2.6 Å"], "other_endings": ["in the same DFT with Zr₃O ending in O, Zr₃ at 1.3 Å, O at 2.6 Å, which ranks 0.49 J/m² behind: contact potential −0.40 eV and work of separation 3.25 J/m², with a bare work function of 4.00 eV for Zr₃O and Pa–O nearest across (its joined cell's furthest atom, of Pa, moved 1.21 Å; less sure, for a rearranged joined cell and a slab that may have changed form)", "another pair of endings ties with the first, in this ranking or in the potential's alone, so its values could have come first"], "bonding": "shortest distance across 3.16 Å (Pa–Zr, the film's atom first); contacts within 1.17 times their covalent radii and 0.7 Å of both atoms' shortest: Pa–Zr 32.6 per nm² at 3.16–3.56 Å", "structure": {"cell_A": [[5.644, 0.0, 0.0], [-2.822, 4.888, 0.0], [0.0, 0.0, 38.4]], "symbols": "O Zr Zr Zr O Zr Zr Zr O Zr Zr Zr O Zr Zr Zr O Zr Zr Zr Pa Pa Pa Pa Pa Pa Pa Pa Pa Pa Pa Pa Pa Pa Pa", "substrate_atoms": 20, "positions_from_the_learned_potential_A": [[2.82, 1.63, 6.88], [1.01, 1.65, 7.89], [3.7, 0.04, 7.89], [3.75, 3.18, 7.89], [0.0, 3.25, 9.16], [-0.97, 4.83, 10.41], [-0.89, 1.63, 10.41], [1.85, 3.3, 10.42], [5.64, 0.0, 11.7], [3.78, 0.04, 12.99], [3.72, 3.26, 12.99], [0.96, 1.59, 12.99], [2.82, 1.63, 14.28], [1.85, 3.22, 15.56], [1.93, 0.0, 15.57], [-0.96, 1.68, 15.57], [-0.01, 3.27, 16.88], [3.77, 3.23, 18.14], [0.91, 1.64, 18.15], [3.77, 0.01, 18.12], [2.13, 3.55, 31.52], [0.74, 2.7, 28.88], [2.17, 3.52, 26.23], [0.3, 2.57, 23.54], [-0.62, 1.93, 20.89], [2.13, 0.29, 31.52], [-2.09, 4.33, 28.88], [2.17, 0.26, 26.23], [3.14, 4.17, 23.47], [2.14, 3.57, 20.86], [-0.7, 1.92, 31.52], [3.56, 1.08, 28.88], [-0.65, 1.89, 26.23], [3.1, 0.94, 23.42], [2.22, 0.2, 20.8]], "relaxed_positions_A": [[2.82, 1.63, 6.88], [1.01, 1.65, 7.89], [3.7, 0.04, 7.89], [3.75, 3.18, 7.89], [0.0, 3.25, 9.16], [-0.97, 4.83, 10.41], [-0.89, 1.63, 10.41], [1.85, 3.3, 10.42], [5.64, 0.0, 11.7], [3.78, 0.04, 12.99], [3.72, 3.26, 12.99], [0.96, 1.59, 12.99], [2.82, 1.63, 14.29], [1.85, 3.22, 15.57], [1.93, -0.0, 15.56], [-0.96, 1.68, 15.57], [0.0, 3.26, 16.87], [3.79, 3.29, 18.18], [0.93, 1.65, 18.18], [3.73, -0.0, 18.18], [2.23, 2.64, 31.59], [0.84, 1.79, 28.95], [2.27, 2.61, 26.3], [0.74, 2.0, 23.55], [-0.73, 1.26, 20.88], [2.23, -0.62, 31.59], [-1.98, 3.42, 28.95], [2.27, -0.65, 26.3], [3.56, 3.63, 23.54], [2.09, 2.89, 20.87], [-0.59, 1.01, 31.59], [3.66, 0.16, 28.95], [-0.55, 0.98, 26.3], [3.56, 0.37, 23.54], [2.09, -0.37, 20.87]], "largest_force_eV_per_A": 0.043}, "run_times": ["structure search with the learned potential PET-MAD and D3 (35 atoms): 120 s on 16 vCPUs (AMD EPYC).", "r²SCAN+rVV10 relaxation of a slab in our DFT code, 4 runs (15 to 35 atoms): 324 to 1,283 s each on 16 vCPUs (AMD EPYC, Intel Xeon).", "r²SCAN+rVV10 single point of a slab in our DFT code, 3 runs (15 to 35 atoms): 126 to 695 s each on 16 vCPUs (AMD EPYC, Intel Xeon).", "r²SCAN+rVV10 relaxation of a slab in our DFT code, 2 runs (20 atoms): 50 to 111 s each on 16 vCPUs (AMD EPYC, Intel Xeon).", "r²SCAN+rVV10 single point of a slab in our DFT code, 2 runs (20 atoms): 19 to 20 s each on 16 vCPUs (AMD EPYC)."]}